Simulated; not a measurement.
{"formula": "C10H8Cu2N8", "space_group": "P2_1/c", "property": "effective masses", "method": {"name": "r²SCAN+rVV10 without spin–orbit coupling or phonons, as the bare bands' conductivity masses, averaged over each edge's carriers at 300 K", "program": "The DFT code and BoltzTraP2 26.3.1"}, "notes": ["A carrier's mass is the harmonic mean over directions.", "The distance to the next band is the least at one k-point, among the states within 0.1 eV of the edge.", "The remaining notes are on the crystal's structure and ground state.", "r²SCAN makes azides too stable beside N₂. So an azide can seem stable though the real one would release energy by giving off N₂."], "caution": "Some of these results are doubtful; see the notes after them.", "structure": {"cell": {"a": 8.8, "b": 7.762, "c": 10.03, "beta": 124.87}, "sites": [["Cu", "4e", 0.0478, 0.1405, 0.1107], ["C", "4e", 0.2551, 0.0633, 0.6232], ["C", "4e", 0.3238, 0.1851, 0.0475], ["C", "4e", 0.3563, 0.5328, 0.0837], ["C", "4e", 0.427, 0.228, 0.5053], ["C", "4e", 0.4461, 0.0486, 0.5223], ["N", "4e", 0.0968, 0.6884, 0.3084], ["N", "4e", 0.1131, 0.7102, 0.7307], ["N", "4e", 0.1347, 0.614, 0.6512], ["N", "4e", 0.2375, 0.2354, 0.6059], ["H", "4e", 0.1857, 0.0027, 0.6719], ["H", "4e", 0.3058, 0.0464, 0.0334], ["H", "4e", 0.3614, 0.6706, 0.1009], ["H", "4e", 0.4925, 0.1982, 0.9598]], "relaxed_in": "r²SCAN+rVV10", "starting_structure": "a measured one from the Crystallography Open Database"}, "values": {"electron_mass_mₑ": 2.8, "electron_masses_by_direction_mₑ": {"along b": 2.0, "at 4° from c": 2.3, "at 4° from the normal to the bc plane": 6.8}, "electron_density_of_states_mass_mₑ": 2.8, "effective_density_of_conduction_states_at_300_K_per_cm3": 1.2e+20, "conduction_bottom_at": "Γ", "distance_to_the_next_conduction_band_eV": 0.21, "hole_mass_mₑ": 9.4, "hole_masses_by_direction_mₑ": {"at 6° from c": 4.9, "along b": 11, "at 6° from the normal to the bc plane": 50}, "hole_density_of_states_mass_mₑ": 10, "effective_density_of_valence_states_at_300_K_per_cm3": 7.9e+20, "valence_top_at": "Γ", "distance_to_the_next_valence_band_eV": 0.0}, "ground_state": {"method": "r²SCAN+rVV10", "program": "dft", "energy_above_hull_meV_per_atom": 318, "magnetic_order": "none"}, "notes_on_the_results": {"notes": ["The gap of these bands, 0.86 eV, is well under HSE06's with spin–orbit coupling, 1.82, so their edges may be other states than the real ones, or have other shapes.", "The remaining notes are on the crystal's structure and ground state.", "Its volume ends 8% smaller than in the measured structure from which it began.", "At its size, the gap in r²SCAN+rVV10 is typically 20 to 40% too narrow, by our tests, and can be under half the real one."], "on_the_method": {"known_error": "We have no test on bands as narrow as its holes', whose masses depend strongly on the functional, and whose real carriers often hop as small polarons."}}, "run_times": {"this_property": ["r²SCAN+rVV10 single point with band energies, 5 runs (56 atoms, 36 k-points): from 16 s (bands at 32 k-points) to 67 s (bands at 320 k-points) on 16 vCPUs (AMD EPYC), summing to 3.6 min.", "BoltzTraP2, band interpolation and Boltzmann transport (56 atoms, 9 bands, 483 irreducible k-points): 3 s on 4 vCPUs (AMD EPYC).", "Together these used 58 vCPU-minutes."]}}